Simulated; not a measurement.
{"material": "amorphous Sc₀.₈Al₀.₂O₁.₅ on Si", "family": "amorphous insulators on silicon, germanium and other cubic channels", "design": {"channel": "Si", "host": "Sc", "guest": "Al", "share": 0.2, "nitrogen": 0}, "what": "one periodic stack of amorphous Sc₀.₈Al₀.₂O₁.₅ and Si(001), with two interfaces", "formula": "Al10Sc40O91Si88", "method": "A stack is periodic, with two abrupt interfaces on Si(001), and has no native oxide, interlayer, hydrogen or fixed charge. The insulator has just enough extra anions to take the electrons of the faces' cut bonds. The insulator was melted and quenched between the faces by the learned potential PET-MAD, with every mass set to 25 u, under restraints that keep the channel whole, its back bonds free of anions, the anions apart and the film unpolarised. Then r²SCAN relaxed it for up to about eight steps at one k-point, with the channel's inner planes held, and lined up the two sides by the potentials at their atoms. The insulator's edges are medians over 6 cells of the glass alone, which PET-MAD quenched and r²SCAN relaxed. They are from PBE0 with 1/ε∞ of exact exchange, in one snapshot of PET-MAD's zero-point and 300 K vibrations. The channel's edges are HSE06's at r²SCAN's lattice, with the valence edge raised as spin–orbit coupling raises r²SCAN's. The code is our DFT code, but for the channel's lattice and spin–orbit shift and the glass's ε∞, which are VASP's.", "check_against_measurements": {"summary": "This method failed its check, against internal photoemission from one group on 12 channels and photoemission from seven groups on silicon. Between channels, a change in the insulator's conduction edge over the channel's valence edge was 0.68 eV off (root mean square), where 0.5 was allowed and predicting no change gives 0.70. A change of insulator was 0.69 eV off for electrons, against 0.64, and 0.87 for holes, against 0.92. Without silica, both were about twice as far off as predicting no change. Against internal photoemission, the conduction edges of insulators other than silica lay 0.5 eV too low on silicon, on average, and 0.5 eV too high on germanium. Barriers for holes were 0.7 eV too high on average, and Al₂O₃'s and HfO₂'s on silicon 0.9 to 2.3 eV too high. Nine of the alloy channels weren't compared, SiGe among them. The channel's gap, which the barrier for electrons subtracts, is unchecked, as are the density, the permittivity and the bonds.", "properties": {}}, "caveats": ["The potential feels no long-range field, and it sets where the ions near the interface end up, and so the interface's dipole. Melting eight pairs again in r²SCAN moved their mean barriers by up to 0.7 eV, and the standard errors leave that out.", "A stack has a gap if r²SCAN gives it over 0.3 eV at its one k-point. The others are averaged in, and the mean is unsound if they are the majority.", "By our own rule, a cell is partly crystallised if its cations' strongest Bragg peak is over half a perfect crystal's. Glassy ones have 0.15 to 0.4 of it, and some lie between.", "The hybrid's gaps of these glasses can miss those of real films by about 2 eV either way. Silica's is 9.9 eV against a measured 8.9 (Afanas'ev and Stesmans, 2000)."], "against_photoemission": "This very pair wasn't compared. In the check's Sc₂O₃ on Si, the insulator's conduction edge over the channel's valence edge is 0.33 eV below one group's measured value, and the barrier for holes is 0.51 eV above what follows from that group's gap of the insulator. This design may miss by another amount.", "this_stack": {"electron_barrier_ev": 1.417, "hole_barrier_ev": 3.504, "r2scan_gap_at_one_k_point_ev": 1.243}, "mean_of_all_stacks": {"electron_barrier_ev": 1.473, "hole_barrier_ev": 3.447, "percent_with_a_gap": 100.0}, "partly_crystallised": false, "strongest_bragg_peak_of_the_cations": 0.238, "mean_atom_of_the_channel_faces": {"bonds_to_insulator_anions": 2.0, "bonds_to_insulator_cations": 0.0, "bonds_along_the_face": 0.0, "share_with_under_four_bonds": 0.0}, "largest_force_left_ev_angstrom": 0.289, "quench_ps": 14.1, "structure_from_learned_potential": {"lattice_angstrom": [[10.88, 0.0, 0.0], [0.0, 10.88, 0.0], [0.0, 0.0, 31.48]], "sites_fractional": [["Si", 0.9794, 0.9817, 0.4364], ["Si", 0.2863, 0.2688, 0.4305], ["Si", 0.9973, 0.4772, 0.4331], ["Si", 0.2825, 0.768, 0.4352], ["Si", 0.4918, 0.9741, 0.4352], ["Si", 0.7959, 0.2614, 0.4279], ["Si", 0.499, 0.4696, 0.438], ["Si", 0.7674, 0.7756, 0.4335], ["Si", 0.1375, 0.3741, 0.3887], ["Si", 0.389, 0.1214, 0.3901], ["Si", 0.1308, 0.8749, 0.3944], ["Si", 0.3898, 0.6213, 0.3937], ["Si", 0.6352, 0.368, 0.3908], ["Si", 0.8894, 0.1164, 0.3859], ["Si", 0.628, 0.8739, 0.388], ["Si", 0.8806, 0.6255, 0.3934], ["Si", 0.0083, 0.2521, 0.3451], ["Si", 0.2512, 0.0018, 0.3481], ["Si", 0.0035, 0.7515, 0.3485], ["Si", 0.2567, 0.5058, 0.347], ["Si", 0.5063, 0.2494, 0.3461], ["Si", 0.7499, 0.0017, 0.3451], ["Si", 0.5024, 0.7478, 0.3462], ["Si", 0.7532, 0.5039, 0.3478], ["Si", 0.125, 0.125, 0.3024], ["Si", 0.375, 0.375, 0.3024], ["Si", 0.125, 0.625, 0.3024], ["Si", 0.375, 0.875, 0.3024], ["Si", 0.625, 0.125, 0.3024], ["Si", 0.875, 0.375, 0.3024], ["Si", 0.625, 0.625, 0.3024], ["Si", 0.875, 0.875, 0.3024], ["Si", 0.0, 0.0, 0.2592], ["Si", 0.25, 0.25, 0.2592], ["Si", 0.0, 0.5, 0.2592], ["Si", 0.25, 0.75, 0.2592], ["Si", 0.5, 0.0, 0.2592], ["Si", 0.75, 0.25, 0.2592], ["Si", 0.5, 0.5, 0.2592], ["Si", 0.75, 0.75, 0.2592], ["Si", 0.125, 0.375, 0.216], ["Si", 0.375, 0.125, 0.216], ["Si", 0.125, 0.875, 0.216], ["Si", 0.375, 0.625, 0.216], ["Si", 0.625, 0.375, 0.216], ["Si", 0.875, 0.125, 0.216], ["Si", 0.625, 0.875, 0.216], ["Si", 0.875, 0.625, 0.216], ["Si", 0.0, 0.25, 0.1728], ["Si", 0.25, 0.0, 0.1728], ["Si", 0.0, 0.75, 0.1728], ["Si", 0.25, 0.5, 0.1728], ["Si", 0.5, 0.25, 0.1728], ["Si", 0.75, 0.0, 0.1728], ["Si", 0.5, 0.75, 0.1728], ["Si", 0.75, 0.5, 0.1728], ["Si", 0.125, 0.125, 0.1296], ["Si", 0.375, 0.375, 0.1296], ["Si", 0.125, 0.625, 0.1296], ["Si", 0.375, 0.875, 0.1296], ["Si", 0.625, 0.125, 0.1296], ["Si", 0.875, 0.375, 0.1296], ["Si", 0.625, 0.625, 0.1296], ["Si", 0.875, 0.875, 0.1296], ["Si", 0.0048, 0.997, 0.0862], ["Si", 0.2558, 0.2474, 0.0837], ["Si", 0.9993, 0.5012, 0.0881], ["Si", 0.2513, 0.7462, 0.087], ["Si", 0.5036, 0.0002, 0.0831], ["Si", 0.7485, 0.2529, 0.0861], ["Si", 0.5008, 0.4973, 0.0836], ["Si", 0.7503, 0.7496, 0.0849], ["Si", 0.1281, 0.383, 0.0456], ["Si", 0.3813, 0.1253, 0.0359], ["Si", 0.1283, 0.8682, 0.0431], ["Si", 0.372, 0.6238, 0.0413], ["Si", 0.6287, 0.3742, 0.0382], ["Si", 0.8862, 0.1335, 0.0459], ["Si", 0.6327, 0.8726, 0.0383], ["Si", 0.8783, 0.6229, 0.0434], ["Si", 0.9857, 0.2839, 0.0028], ["Si", 0.2652, 0.9736, 0.9981], ["Si", 0.021, 0.7238, 0.9993], ["Si", 0.2268, 0.5157, 0.9972], ["Si", 0.5422, 0.2208, 0.9911], ["Si", 0.7634, 0.0189, 0.0013], ["Si", 0.4732, 0.7689, 0.9981], ["Si", 0.7759, 0.4861, 0.9973], ["O", 0.9638, 0.9473, 0.7966], ["Sc", 0.6396, 0.9193, 0.5273], ["O", 0.3382, 0.5451, 0.8112], ["O", 0.367, 0.9044, 0.6325], ["Sc", 0.5489, 0.5577, 0.8188], ["O", 0.6059, 0.5823, 0.5891], ["Sc", 0.8597, 0.8505, 0.9119], ["Sc", 0.5758, 0.209, 0.6822], ["Sc", 0.168, 0.1344, 0.522], ["O", 0.032, 0.7454, 0.5318], ["O", 0.6281, 0.8035, 0.642], ["O", 0.0884, 0.4659, 0.7834], ["O", 0.3865, 0.3723, 0.4479], ["O", 0.2454, 0.7176, 0.4821], ["Sc", 0.5905, 0.5841, 0.9174], ["Sc", 0.2316, 0.3665, 0.6055], ["Al", 0.8037, 0.9646, 0.6846], ["O", 0.3702, 0.2712, 0.82], ["O", 0.6514, 0.1116, 0.9831], ["Al", 0.3305, 0.9121, 0.7666], ["O", 0.1824, 0.4759, 0.6555], ["O", 0.6948, 0.2941, 0.64], ["O", 0.0502, 0.2413, 0.9581], ["O", 0.893, 0.9937, 0.6311], ["Sc", 0.7802, 0.1382, 0.608], ["O", 0.7175, 0.5922, 0.7914], ["Sc", 0.8835, 0.6124, 0.8188], ["Sc", 0.0502, 0.5913, 0.63], ["Sc", 0.7526, 0.6784, 0.6188], ["O", 0.8168, 0.1885, 0.8815], ["O", 0.5502, 0.3153, 0.5615], ["Sc", 0.4663, 0.2922, 0.88], ["Sc", 0.677, 0.3344, 0.5152], ["O", 0.0951, 0.4737, 0.5744], ["Sc", 0.1229, 0.452, 0.7195], ["Sc", 0.659, 0.4891, 0.7373], ["O", 0.3762, 0.8782, 0.9846], ["O", 0.5301, 0.4038, 0.6923], ["O", 0.4239, 0.6781, 0.6652], ["O", 0.2597, 0.4382, 0.9545], ["O", 0.8767, 0.3771, 0.987], ["O", 0.287, 0.6787, 0.5651], ["O", 0.0023, 0.0534, 0.4815], ["Sc", 0.2761, 0.808, 0.6837], ["O", 0.817, 0.0014, 0.5392], ["Sc", 0.8033, 0.8722, 0.7801], ["O", 0.2945, 0.3818, 0.7266], ["O", 0.3143, 0.2001, 0.564], ["O", 0.0587, 0.5161, 0.4771], ["Sc", 0.2622, 0.0538, 0.6141], ["Sc", 0.4396, 0.6814, 0.6009], ["Sc", 0.729, 0.3008, 0.836], ["Al", 0.4722, 0.182, 0.5765], ["O", 0.1327, 0.7446, 0.6511], ["O", 0.5702, 0.445, 0.8735], ["Sc", 0.9373, 0.0929, 0.8391], ["O", 0.4322, 0.8657, 0.726], ["O", 0.9142, 0.8328, 0.6911], ["Al", 0.1789, 0.5435, 0.8245], ["O", 0.1255, 0.6225, 0.9846], ["Sc", 0.0891, 0.8102, 0.7826], ["O", 0.0117, 0.3033, 0.7037], ["Al", 0.0144, 0.8622, 0.6474], ["O", 0.9243, 0.256, 0.6242], ["O", 0.8913, 0.0855, 0.7087], ["O", 0.8675, 0.5059, 0.6168], ["O", 0.7318, 0.6282, 0.6951], ["O", 0.9287, 0.7516, 0.6139], ["O", 0.3685, 0.0273, 0.8038], ["Sc", 0.0357, 0.0688, 0.9301], ["O", 0.7326, 0.5424, 0.9522], ["O", 0.1907, 0.9033, 0.737], ["O", 0.6742, 0.0536, 0.6607], ["O", 0.1851, 0.0117, 0.9572], ["O", 0.1817, 0.2144, 0.6345], ["Sc", 0.911, 0.8446, 0.5581], ["O", 0.5789, 0.0545, 0.5709], ["O", 0.2898, 0.7806, 0.796], ["O", 0.4931, 0.8156, 0.553], ["O", 0.8729, 0.878, 0.4468], ["Al", 0.0271, 0.3637, 0.822], ["O", 0.5628, 0.007, 0.4787], ["O", 0.0148, 0.2243, 0.5374], ["Sc", 0.172, 0.3216, 0.9151], ["O", 0.5724, 0.4928, 0.4832], ["Sc", 0.2551, 0.1479, 0.8398], ["O", 0.2492, 0.6287, 0.7241], ["Sc", 0.6848, 0.106, 0.9127], ["O", 0.7114, 0.8851, 0.7256], ["Sc", 0.5723, 0.7608, 0.7052], ["Sc", 0.6745, 0.6164, 0.5234], ["Al", 0.8826, 0.6823, 0.7106], ["Al", 0.3463, 0.6519, 0.7678], ["O", 0.3801, 0.8782, 0.4519], ["Sc", 0.428, 0.3228, 0.7628], ["Sc", 0.1368, 0.6094, 0.524], ["O", 0.0763, 0.6692, 0.8278], ["O", 0.3087, 0.2163, 0.8965], ["Sc", 0.9234, 0.3761, 0.5681], ["O", 0.0895, 0.1625, 0.8756], ["O", 0.5373, 0.2505, 0.9401], ["O", 0.125, 0.9845, 0.6497], ["O", 0.7692, 0.2037, 0.4757], ["O", 0.8776, 0.4198, 0.8323], ["O", 0.5218, 0.1698, 0.7432], ["O", 0.3945, 0.4618, 0.6176], ["Sc", 0.8916, 0.2208, 0.7485], ["O", 0.7858, 0.4722, 0.5303], ["O", 0.8423, 0.0094, 0.9561], ["Sc", 0.0293, 0.1462, 0.6624], ["O", 0.2324, 0.1947, 0.4699], ["O", 0.6925, 0.7459, 0.4773], ["O", 0.778, 0.3544, 0.7244], ["O", 0.7913, 0.2381, 0.5534], ["O", 0.0234, 0.2184, 0.7984], ["O", 0.9687, 0.9612, 0.8846], ["O", 0.5869, 0.3899, 0.7894], ["Sc", 0.5712, 0.4169, 0.6152], ["Sc", 0.3627, 0.5063, 0.6825], ["O", 0.9727, 0.5574, 0.692], ["O", 0.747, 0.7612, 0.5583], ["Sc", 0.5392, 0.9604, 0.6259], ["O", 0.5847, 0.1685, 0.8571], ["O", 0.9538, 0.774, 0.9575], ["O", 0.5707, 0.6914, 0.8647], ["O", 0.6809, 0.9235, 0.8997], ["O", 0.918, 0.7186, 0.7646], ["O", 0.5096, 0.6929, 0.9565], ["O", 0.4566, 0.1524, 0.6334], ["Sc", 0.5582, 0.08, 0.7987], ["Al", 0.6562, 0.824, 0.8565], ["Sc", 0.3159, 0.8292, 0.5313], ["O", 0.89, 0.3728, 0.4406], ["Sc", 0.8652, 0.3873, 0.668], ["O", 0.5019, 0.6203, 0.752], ["O", 0.6402, 0.9155, 0.8109], ["O", 0.1356, 0.4205, 0.861], ["Al", 0.8838, 0.1375, 0.5151], ["O", 0.7728, 0.1617, 0.7971], ["O", 0.2207, 0.976, 0.5533], ["O", 0.8115, 0.7626, 0.8518]]}, "structure_after_r2scan": {"lattice_angstrom": [[10.88, 0.0, 0.0], [0.0, 10.88, 0.0], [0.0, 0.0, 31.48]], "sites_fractional": [["Si", 0.9668, 0.9922, 0.4369], ["Si", 0.2746, 0.2639, 0.43], ["Si", 0.9893, 0.4792, 0.4318], ["Si", 0.2723, 0.77, 0.435], ["Si", 0.4826, 0.9773, 0.4348], ["Si", 0.7802, 0.2724, 0.4272], ["Si", 0.4786, 0.4724, 0.4342], ["Si", 0.7767, 0.7684, 0.4321], ["Si", 0.1303, 0.3732, 0.389], ["Si", 0.3829, 0.1217, 0.3896], ["Si", 0.1231, 0.8815, 0.3955], ["Si", 0.3763, 0.6244, 0.3922], ["Si", 0.6249, 0.3762, 0.3895], ["Si", 0.8756, 0.1226, 0.3865], ["Si", 0.6258, 0.8719, 0.3913], ["Si", 0.8835, 0.6264, 0.3901], ["Si", 0.004, 0.25, 0.3452], ["Si", 0.2486, 0.0005, 0.3476], ["Si", 0.0049, 0.7548, 0.3472], ["Si", 0.2512, 0.5022, 0.3463], ["Si", 0.5027, 0.2489, 0.3456], ["Si", 0.7458, 0.998, 0.3455], ["Si", 0.5014, 0.7476, 0.3468], ["Si", 0.7516, 0.5044, 0.3466], ["Si", 0.125, 0.125, 0.3024], ["Si", 0.375, 0.375, 0.3024], ["Si", 0.125, 0.625, 0.3024], ["Si", 0.375, 0.875, 0.3024], ["Si", 0.625, 0.125, 0.3024], ["Si", 0.875, 0.375, 0.3024], ["Si", 0.625, 0.625, 0.3024], ["Si", 0.875, 0.875, 0.3024], ["Si", 0.0, 0.0, 0.2592], ["Si", 0.25, 0.25, 0.2592], ["Si", 0.0, 0.5, 0.2592], ["Si", 0.25, 0.75, 0.2592], ["Si", 0.5, 0.0, 0.2592], ["Si", 0.75, 0.25, 0.2592], ["Si", 0.5, 0.5, 0.2592], ["Si", 0.75, 0.75, 0.2592], ["Si", 0.125, 0.375, 0.216], ["Si", 0.375, 0.125, 0.216], ["Si", 0.125, 0.875, 0.216], ["Si", 0.375, 0.625, 0.216], ["Si", 0.625, 0.375, 0.216], ["Si", 0.875, 0.125, 0.216], ["Si", 0.625, 0.875, 0.216], ["Si", 0.875, 0.625, 0.216], ["Si", 0.0, 0.25, 0.1728], ["Si", 0.25, 0.0, 0.1728], ["Si", 0.0, 0.75, 0.1728], ["Si", 0.25, 0.5, 0.1728], ["Si", 0.5, 0.25, 0.1728], ["Si", 0.75, 0.0, 0.1728], ["Si", 0.5, 0.75, 0.1728], ["Si", 0.75, 0.5, 0.1728], ["Si", 0.125, 0.125, 0.1296], ["Si", 0.375, 0.375, 0.1296], ["Si", 0.125, 0.625, 0.1296], ["Si", 0.375, 0.875, 0.1296], ["Si", 0.625, 0.125, 0.1296], ["Si", 0.875, 0.375, 0.1296], ["Si", 0.625, 0.625, 0.1296], ["Si", 0.875, 0.875, 0.1296], ["Si", 0.0038, 0.9973, 0.0865], ["Si", 0.2531, 0.2483, 0.084], ["Si", 0.9984, 0.5016, 0.0875], ["Si", 0.2514, 0.745, 0.0859], ["Si", 0.5004, 0.0016, 0.0839], ["Si", 0.7453, 0.2557, 0.0873], ["Si", 0.4973, 0.5001, 0.0835], ["Si", 0.7491, 0.7506, 0.0852], ["Si", 0.1262, 0.3813, 0.0443], ["Si", 0.3735, 0.1225, 0.0367], ["Si", 0.1247, 0.8673, 0.043], ["Si", 0.3706, 0.6221, 0.0381], ["Si", 0.6244, 0.3762, 0.0394], ["Si", 0.8791, 0.1331, 0.0481], ["Si", 0.628, 0.8752, 0.0398], ["Si", 0.8733, 0.6227, 0.0431], ["Si", 0.9766, 0.28, 0.005], ["Si", 0.2634, 0.9675, 0.9975], ["Si", 0.0145, 0.7258, 0.9997], ["Si", 0.2177, 0.5162, 0.9944], ["Si", 0.5292, 0.2252, 0.9955], ["Si", 0.7496, 0.0267, 0.0038], ["Si", 0.478, 0.7706, 0.9974], ["Si", 0.7708, 0.4842, 0.9975], ["O", 0.9189, 0.9621, 0.8023], ["Sc", 0.5831, 0.9534, 0.5361], ["O", 0.2743, 0.5573, 0.8117], ["O", 0.3035, 0.9155, 0.6342], ["Sc", 0.4886, 0.5824, 0.8229], ["O", 0.5469, 0.6191, 0.5863], ["Sc", 0.8267, 0.8545, 0.919], ["Sc", 0.5336, 0.2569, 0.6939], ["Sc", 0.1237, 0.1581, 0.5209], ["O", 0.0287, 0.7738, 0.5255], ["O", 0.5636, 0.8336, 0.6386], ["O", 0.0252, 0.4739, 0.7844], ["O", 0.3769, 0.3665, 0.4468], ["O", 0.2348, 0.7203, 0.4822], ["Sc", 0.6109, 0.6109, 0.9116], ["Sc", 0.1732, 0.3774, 0.6067], ["Al", 0.7301, 0.9798, 0.6824], ["O", 0.3149, 0.2899, 0.827], ["O", 0.6392, 0.1188, 0.9837], ["Al", 0.2758, 0.9292, 0.7663], ["O", 0.1199, 0.4908, 0.6571], ["O", 0.6237, 0.3352, 0.6395], ["O", 0.033, 0.2281, 0.9597], ["O", 0.8192, 0.0374, 0.6363], ["Sc", 0.7051, 0.1732, 0.6113], ["O", 0.6593, 0.6119, 0.7943], ["Sc", 0.8231, 0.6336, 0.82], ["Sc", 0.9939, 0.6061, 0.6305], ["Sc", 0.7072, 0.7263, 0.6132], ["O", 0.7704, 0.2004, 0.8788], ["O", 0.4953, 0.3308, 0.5583], ["Sc", 0.4224, 0.3185, 0.8911], ["Sc", 0.6291, 0.3388, 0.5128], ["O", 0.0416, 0.4927, 0.5751], ["Sc", 0.0548, 0.4581, 0.7208], ["Sc", 0.594, 0.5068, 0.7429], ["O", 0.3757, 0.8748, 0.9831], ["O", 0.4566, 0.4244, 0.7073], ["O", 0.3684, 0.6871, 0.6656], ["O", 0.2404, 0.4422, 0.9496], ["O", 0.8749, 0.378, 0.9875], ["O", 0.2452, 0.6953, 0.569], ["O", 0.9756, 0.0687, 0.4824], ["Sc", 0.2109, 0.8172, 0.6853], ["O", 0.7785, 0.0072, 0.5337], ["Sc", 0.76, 0.9289, 0.7701], ["O", 0.2247, 0.3959, 0.7294], ["O", 0.2544, 0.231, 0.5663], ["O", 0.0422, 0.5219, 0.477], ["Sc", 0.1981, 0.0712, 0.6151], ["Sc", 0.3974, 0.7403, 0.6029], ["Sc", 0.6666, 0.3237, 0.838], ["Al", 0.4109, 0.2086, 0.581], ["O", 0.0586, 0.7639, 0.652], ["O", 0.5403, 0.4648, 0.8765], ["Sc", 0.9044, 0.0988, 0.8469], ["O", 0.3709, 0.8817, 0.7238], ["O", 0.8208, 0.8269, 0.6734], ["Al", 0.1158, 0.5509, 0.8255], ["O", 0.1174, 0.6248, 0.9835], ["Sc", 0.0337, 0.8257, 0.7838], ["O", 0.9342, 0.312, 0.7057], ["Al", 0.9444, 0.8811, 0.6382], ["O", 0.856, 0.2896, 0.6259], ["O", 0.8198, 0.0631, 0.7223], ["O", 0.8115, 0.545, 0.6178], ["O", 0.6636, 0.6336, 0.6991], ["O", 0.878, 0.7968, 0.595], ["O", 0.3263, 0.036, 0.805], ["Sc", 0.0227, 0.0526, 0.935], ["O", 0.727, 0.5353, 0.9519], ["O", 0.1336, 0.9196, 0.7367], ["O", 0.6091, 0.0922, 0.6679], ["O", 0.182, 0.0019, 0.9561], ["O", 0.1101, 0.23, 0.6354], ["Sc", 0.8577, 0.8384, 0.5304], ["O", 0.5341, 0.0881, 0.5801], ["O", 0.2314, 0.7989, 0.7961], ["O", 0.4227, 0.8645, 0.5533], ["O", 0.8707, 0.8788, 0.4506], ["Al", 0.9587, 0.3791, 0.8241], ["O", 0.5393, 0.0197, 0.4802], ["O", 0.966, 0.2448, 0.5381], ["Sc", 0.1297, 0.328, 0.9155], ["O", 0.5413, 0.5034, 0.481], ["Sc", 0.2343, 0.1462, 0.8487], ["O", 0.1917, 0.6473, 0.7245], ["Sc", 0.6417, 0.1218, 0.9126], ["O", 0.643, 0.8934, 0.7218], ["Sc", 0.5086, 0.7683, 0.7056], ["Sc", 0.6312, 0.6244, 0.5208], ["Al", 0.8121, 0.6988, 0.7096], ["Al", 0.2848, 0.6674, 0.7697], ["O", 0.3718, 0.8795, 0.448], ["Sc", 0.3616, 0.3449, 0.7683], ["Sc", 0.1113, 0.6189, 0.5239], ["O", 0.0156, 0.6801, 0.8258], ["O", 0.2743, 0.2233, 0.9045], ["Sc", 0.8715, 0.3901, 0.5685], ["O", 0.062, 0.1596, 0.8765], ["O", 0.5109, 0.2593, 0.9447], ["O", 0.0511, 0.0024, 0.6463], ["O", 0.7409, 0.2196, 0.4748], ["O", 0.8132, 0.4453, 0.8337], ["O", 0.4563, 0.193, 0.748], ["O", 0.342, 0.4411, 0.624], ["Sc", 0.8184, 0.2274, 0.7508], ["O", 0.7313, 0.4769, 0.5345], ["O", 0.8323, 0.0083, 0.9605], ["Sc", 0.9601, 0.1647, 0.6613], ["O", 0.2167, 0.1968, 0.4707], ["O", 0.7334, 0.7124, 0.4778], ["O", 0.6934, 0.3515, 0.7213], ["O", 0.7394, 0.2439, 0.5533], ["O", 0.936, 0.2354, 0.8019], ["O", 0.9379, 0.9591, 0.8887], ["O", 0.5259, 0.4103, 0.7946], ["Sc", 0.5138, 0.4494, 0.6066], ["Sc", 0.2999, 0.5161, 0.6842], ["O", 0.9067, 0.5704, 0.6949], ["O", 0.679, 0.7876, 0.5519], ["Sc", 0.4698, 0.0006, 0.6366], ["O", 0.529, 0.1898, 0.8618], ["O", 0.945, 0.7815, 0.9588], ["O", 0.5156, 0.7188, 0.8635], ["O", 0.6524, 0.9426, 0.9006], ["O", 0.8553, 0.7561, 0.7609], ["O", 0.5359, 0.7094, 0.9554], ["O", 0.3797, 0.1651, 0.6351], ["Sc", 0.5144, 0.1003, 0.8014], ["Al", 0.6196, 0.8398, 0.8586], ["Sc", 0.243, 0.8467, 0.5335], ["O", 0.8805, 0.3772, 0.4408], ["Sc", 0.7941, 0.419, 0.669], ["O", 0.4428, 0.6441, 0.7566], ["O", 0.6178, 0.9349, 0.8128], ["O", 0.0709, 0.43, 0.8626], ["Al", 0.8428, 0.1493, 0.5156], ["O", 0.6841, 0.1855, 0.7937], ["O", 0.1673, 0.0052, 0.5547], ["O", 0.7537, 0.737, 0.8701]]}, "definitions": "The barrier for holes is the channel's valence edge less the insulator's, and that for electrons is the insulator's conduction edge less the channel's. By our own rule, the glass's valence edge passes over one filled level for every 20 anions, which in oxides usually puts it 0.2 to 0.7 eV under the highest, and with nitrogen can put it further. Its conduction edge passes over up to as many empty levels that are spread over fewer than ten atoms.", "run_times": ["r²SCAN and HSE06 on the channel's crystal in our DFT code (8 atoms): 26 s on 16 vCPUs (Intel Xeon).", "melt, quench and vibrations of the glass with PET-MAD, 6 runs (110 atoms): 2,242 to 2,596 s each on 4 vCPUs (AMD EPYC).", "r²SCAN relaxation of the glass in our DFT code, 6 runs (110 atoms): 73 to 520 s each on 16 vCPUs (AMD EPYC, Intel Xeon).", "levels of the glass in our DFT code, once with HSE06 and twice with dielectric-dependent PBE0, 6 runs (110 atoms): 226 to 497 s each on 16 vCPUs (AMD EPYC, Intel Xeon).", "melt and quench of the insulator on the channel with PET-MAD, 10 runs (229 atoms): 603 to 1,257 s each on 16 vCPUs (AMD EPYC, Intel Xeon).", "r²SCAN relaxation of the stack in our DFT code, 10 runs (229 atoms): 97 to 356 s each on 16 vCPUs (AMD EPYC, Intel Xeon)."]}